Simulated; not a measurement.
{"formula": "BiNiRhO6", "space_group": "P4_2nm", "property": "electronic permittivity and Born charges", "method": {"name": "HSE06 perturbation theory, with the ions held, on the structure from r²SCAN+U (U = 2.4 eV on Ni), in its magnetic order", "program": "dft", "known_error": "In our tests of HSE06 on 15 magnetic insulators, beside four in which it gave no value or didn't finish, the electronic permittivity was typically 6% from the measured one, and no crystal's mean error was much over 10%, except in two compounds of Eu, whose values were 20 and 51% too high, but no tested crystal had a moment on a 4d or 5d metal."}, "notes": ["The indices and the reflectance, at normal incidence, hold well below the gap and above the vibrations, and the polarisability is by Clausius and Mossotti's relation. A single permittivity is a mean over directions, and the single index and the reflectance follow from the mean electronic permittivity. The principal indices are listed lowest first, and the birefringence is their spread.", "Tensors have x along a and y in the plane of a and b, and a Born tensor is that of the atom at its site's listed position, with a row for each direction of the field. An element's sites are numbered in the structure's order.", "The structure's stability wasn't tested in HSE06.", "The values leave out spin–orbit coupling.", "The remaining notes are on the crystal's structure and ground state.", "The magnetic orders were compared without spin–orbit coupling, which is strong on Rh, and can change which is lowest.", "r²SCAN+U can choose the wrong magnetic order, or give one to a crystal that really has none."], "caution": "Some of these results are doubtful; see the notes after them.", "structure": {"cell": {"a": 4.659, "c": 9.504}, "sites": [["Bi", "2a", 0, 0, 0], ["Ni", "2a", 0, 0, 0.3312], ["Rh", "2a", 0, 0, 0.6675], ["O", "4c", 0.1818, 0.1818, 0.5024], ["O", "4c", 0.1952, 0.1952, 0.8199], ["O", "4c", 0.207, 0.207, 0.1712]], "relaxed_in": "r²SCAN+U (U = 2.4 eV on Ni)", "starting_structure": "a calculated one from the Alexandria database"}, "values": {"electronic_permittivity": 10.6, "refractive_index": 3.26, "principal_refractive_indices": [3.175, 3.175, 3.427], "birefringence": 0.252, "reflectance_below_the_gap": 0.282, "electronic_polarisability_Å3_per_formula_unit": 18.8, "electronic_permittivity_tensor": [[10.1, 0, 0], [0, 10.1, 0], [0, 0, 11.7]], "born_charges_e": [{"site": "Bi", "mean": 6.45, "tensor": [[5.85, -0.69, 0], [-0.69, 5.85, 0], [0, 0, 7.66]]}, {"site": "Ni", "mean": 1.95, "tensor": [[1.93, -0.14, 0], [-0.14, 1.93, 0], [0, 0, 1.99]]}, {"site": "Rh", "mean": 7.32, "tensor": [[7.46, -2.08, 0], [-2.08, 7.46, 0], [0, 0, 7.04]]}, {"site": "O1", "mean": -2.69, "tensor": [[-2.41, -0.97, 0.82], [-0.97, -2.41, 0.82], [1.57, 1.57, -3.25]]}, {"site": "O2", "mean": -2.11, "tensor": [[-1.58, -0.21, -1.46], [-0.21, -1.58, -1.46], [-0.5, -0.5, -3.17]]}, {"site": "O3", "mean": -3.06, "tensor": [[-3.63, -2.29, -0.64], [-2.29, -3.63, -0.64], [-0.57, -0.57, -1.92]]}]}, "ground_state": {"method": "r²SCAN+U", "program": "dft", "energy_above_hull_meV_per_atom": 55, "magnetic_order": "antiferromagnetic"}, "notes_on_the_results": {"notes": ["Those differ slightly, which adds to the error of any difference between the runs, and can by itself fail a check.", "The field's first k-mesh was too coarse, so HSE06's response is from a finer one.", "Where the gap without exact exchange is narrow or closed, as it is here, HSE06's electronic permittivity can be far off. In our test on PbS, as HSE06 relaxed it, it was 24% too low.", "The remaining notes are on the crystal's structure and ground state.", "The ground state's band edges weren't searched for again with spin–orbit coupling, so its gap with that may be too wide.", "The crystal has moments on Rh, which has no U, and in our tests on such compounds the gap in r²SCAN+U was typically a third of HSE06's."]}, "run_times": {"this_property": ["HSE06 single point (36 atoms, 32 k-points, spin-polarised): 11 min on 16 vCPUs (Intel Xeon).", "HSE06 DFPT permittivity and Born charges with their ground state (36 atoms, 32 k-points, spin-polarised): 2.8 h on 32 vCPUs (Intel Xeon).", "PBEsol+U single point, 6 runs (36 atoms, 32 k-points, spin-polarised): 39 to 72 s each on 4 vCPUs (Intel Xeon), summing to 5.4 min.", "PBEsol+U single point (36 atoms, 100 k-points, spin-polarised): 20 s on 16 vCPUs (AMD EPYC).", "PBEsol+U search for the lowest filling of the orbitals (36 atoms, 9 k-points, spin-polarised, light settings): 1.7 min on 4 vCPUs (Intel Xeon).", "PBEsol+U single point with band energies, 2 runs (36 atoms, 100 k-points, spin-polarised): 57 s (bands at 35 k-points) and 60 s (bands at 27 k-points) on 16 vCPUs (Intel Xeon).", "HSE06 DFPT permittivity and Born charges with their ground state (36 atoms, 72 k-points, further k-points of its own for the field's response, spin-polarised): 76 min on 32 vCPUs (Intel Xeon).", "Together these used 133 vCPU-hours."]}}